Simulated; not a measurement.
{"formula": "Sc3RuIn", "space_group": "Fmmm", "property": "relaxed structure and formation energy", "method": {"name": "r²SCAN", "program": "dft", "known_error": "On alloys and other crystals with few anions or none in our tests, it missed measured formation enthalpies by 0.05 eV per atom and volumes by 1.5% on average. Its competing phases and elements may have used any of our builds. Put on one zero, their energies agreed within 0.13 meV per atom in nine of ten, but about one magnetic run in fifty ended in another state."}, "notes": ["A learned potential took the relaxation's first steps, and DFT finished it. No distortion of lower symmetry was looked for, except any that an order of spins or orbitals brings, so the crystal may be unstable against one.", "The hull is built from a list of measured and predicted phases of these elements, in the same method. Most of those were relaxed by a learned potential and then loosely by DFT, which in a few left the potential's cell as it was.", "In our tests the cohesive energies of 22 transition metals missed by 0.4 eV per atom on average, and a compound carries its elements' errors in proportion.", "The states at the Fermi level are averaged over about 0.1 eV.", "A label such as Sc1 counts that element's sites, in the structure's order.", "The formation energy is relative to hcp Sc (ferromagnetic in r²SCAN, unlike the real metal; the moments lower that metal by about 40 meV per Sc atom), hcp Ru and tetragonal In.", "Our list of phases has no other structure of this formula, so none was compared."], "values": {"formation_energy_eV_per_atom": -0.469, "energy_above_hull_meV_per_atom": 88, "cohesive_energy_eV_per_atom": 4.62, "band_gap_eV": 0.0, "states_at_fermi_level_per_eV_per_atom": 0.56, "unenhanced_sommerfeld_coefficient_mJ_per_K2_per_mol_of_atoms": 1.32, "density_g_per_cm3": 5.47, "volume_Å3_per_atom": 21.29, "magnetic_order": "none", "dimensions_of_bonding": 3, "is_polar": false, "nearest_neighbours_Å": {"Sc–Ru": 2.66, "In–In": 2.69}, "neighbours": {"Sc1": "4 Ru at 2.82 Å, 6 Sc (2 at 3.06, 2 at 3.33 and 2 at 3.43 Å) and 2 In at 3.38 Å", "Sc2": "2 Ru at 2.66 Å (71° apart), 2 In at 3.01 Å and 6 Sc at 3.06 to 3.48 Å", "Ru": "8 Sc (4 at 2.66 and 4 at 2.82 Å) and 2 Ru at 3.09 Å", "In": "1 In at 2.69 Å and 6 Sc (4 at 3.01 and 2 at 3.38 Å)"}, "lowest_mixture_of_other_formulas": [{"formula": "Sc2RuIn", "space_group": "P4/mmm", "share_of_atoms": 0.4, "formation_energy_eV_per_atom": -0.655}, {"formula": "Sc2In", "space_group": "P6_3/mmc", "share_of_atoms": 0.3, "formation_energy_eV_per_atom": -0.477, "structure_is_from": "the Materials Project"}, {"formula": "Sc2Ru", "space_group": "I4/mmm", "share_of_atoms": 0.3, "formation_energy_eV_per_atom": -0.506, "structure_is_from": "OQMD"}], "energy_above_that_mixture_meV_per_atom": 88}, "structure": {"cell": {"a": 6.188, "b": 8.962, "c": 15.355}, "sites": [["Sc", "8i", 0, 0, 0.2019], ["Sc", "16m", 0, 0.194, 0.3871], ["Ru", "8f", 0.25, 0.25, 0.25], ["In", "8g", 0.2171, 0, 0]], "relaxed_in": "r²SCAN", "before_relaxation": {"source": "a calculated one from the Alexandria database", "space_group": "Fmmm", "cell": {"a": 6.203, "b": 8.965, "c": 15.456}, "sites": [["Sc", "8i", 0, 0, 0.2013], ["Sc", "16m", 0, 0.1924, 0.3869], ["Ru", "8f", 0.25, 0.25, 0.25], ["In", "8g", 0.2181, 0, 0]]}}, "notes_on_the_results": {"notes": ["No lower state came from starting with parallel or opposed spins."]}, "run_times": {"relaxation_and_ground_state": ["The learned potential PET-MAD, first guess at the structure, which DFT may not use (10 atoms): 14 s on 4 vCPUs (AMD EPYC).", "r²SCAN single point, 10 runs (10 atoms): from 7 s (192 k-points, light settings) to 58 s (189 k-points, spin-polarised, light settings) on 4 vCPUs, summing to 4.3 min.", "r²SCAN single point, 3 runs (spin-polarised, light settings): from 11 s to 15 s (both of those: 10 atoms, 189 k-points) on 16 vCPUs (AMD EPYC), summing to 41 s.", "r²SCAN relaxation (10 atoms, 192 k-points, 6 steps): 11 s on 16 vCPUs (AMD EPYC).", "r²SCAN single point with band energies (10 atoms, 245 k-points, bands at 188 k-points): 10 s on 16 vCPUs (Intel Xeon).", "Together these used 35 vCPU-minutes."]}}